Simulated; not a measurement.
{"formula": "MoFe2GaN", "space_group": "P4/mmm", "property": "relaxed structure and formation energy", "method": {"name": "r²SCAN", "program": "dft", "known_error": "On magnetic metals in our tests, it missed measured formation enthalpies by 0.08 eV per atom and volumes by 2% on average. Its competing phases and elements may have used any of our builds. Put on one zero, their energies agreed within 0.13 meV per atom in nine of ten, but about one magnetic run in fifty ended in another state."}, "notes": ["A learned potential took the relaxation's first steps, and DFT finished it. No distortion of lower symmetry was looked for, except any that an order of spins or orbitals brings, so the crystal may be unstable against one.", "The hull is built from a list of measured and predicted phases of these elements, in the same method. Most of those were relaxed by a learned potential and then loosely by DFT, which in a few left the potential's cell as it was.", "In our tests the cohesive energies of 22 transition metals missed by 0.4 eV per atom on average, and a compound carries its elements' errors in proportion.", "The states at the Fermi level are averaged over about 0.1 eV.", "Our list of phases has no other structure of this formula, so none was compared.", "r²SCAN can give a metal moments that are too large, or that the real one lacks, and can choose the wrong order."], "values": {"formation_energy_eV_per_atom": -0.169, "energy_above_hull_meV_per_atom": 144, "cohesive_energy_eV_per_atom": 4.69, "band_gap_eV": 0.0, "states_at_fermi_level_per_eV_per_atom": 0.44, "unenhanced_sommerfeld_coefficient_mJ_per_K2_per_mol_of_atoms": 1.04, "density_g_per_cm3": 8.16, "volume_Å3_per_atom": 11.87, "magnetic_order": "ferromagnetic", "kind_of_order_is_decided_in_this_method": true, "net_moment_μB_per_formula_unit": 4.05, "dimensions_of_bonding": 3, "is_polar": false, "nearest_neighbours_Å": {"Fe–N": 1.9, "Mo–N": 2.04, "Mo–Ga": 2.69}, "neighbours": {"Mo": "2 N at 2.04 Å (180° apart), 4 Ga at 2.69 Å and 8 Fe at 2.79 Å", "Fe": "2 N at 1.90 Å (180° apart), 4 Fe at 2.69 Å, 4 Mo at 2.79 Å and 4 Ga at 2.79 Å", "Ga": "4 Mo at 2.69 Å and 8 Fe at 2.79 Å [cuboctahedron]", "N": "4 Fe at 1.90 Å and 2 Mo at 2.04 Å [NFe₄Mo₂ octahedron]"}, "shortest_distances_of_other_pairs_Å": {"Mo–Mo": 3.81, "Ga–Ga": 3.81}, "lowest_mixture_of_other_formulas": [{"formula": "Fe3Ga", "space_group": "Pm-3m", "share_of_atoms": 0.533, "formation_energy_eV_per_atom": -0.126, "structure_is_from": "the Materials Project"}, {"formula": "Mo5N6", "space_group": "P6_3/mcm", "share_of_atoms": 0.287, "formation_energy_eV_per_atom": -0.595, "structure_is_by_analogy": true}, {"formula": "Mo3Ga", "space_group": "Pm-3n", "share_of_atoms": 0.093, "formation_energy_eV_per_atom": -0.187, "structure_is_from": "the Materials Project"}, {"formula": "GaN", "space_group": "P6_3mc", "share_of_atoms": 0.087, "formation_energy_eV_per_atom": -0.653, "structure_is_from": "the Materials Project"}], "energy_above_that_mixture_meV_per_atom": 144}, "structure": {"cell": {"a": 3.809, "c": 4.089}, "sites": [["Mo", "1a", 0, 0, 0], ["Fe", "2e", 0, 0.5, 0.5], ["Ga", "1c", 0.5, 0.5, 0], ["N", "1b", 0, 0, 0.5]], "relaxed_in": "r²SCAN", "before_relaxation": {"source": "a calculated one from the Alexandria database", "space_group": "P4/mmm", "cell": {"a": 3.831, "c": 4.097}, "sites": [["Mo", "1a", 0, 0, 0], ["Fe", "2e", 0, 0.5, 0.5], ["Ga", "1c", 0.5, 0.5, 0], ["N", "1b", 0, 0, 0.5]]}}, "notes_on_the_results": {"notes": ["The formation energy is relative to bcc Mo, ferromagnetic bcc Fe, α-Ga and N₂ molecules."]}, "run_times": {"relaxation_and_ground_state": ["The learned potential PET-OMat, first guess at the structure, which DFT may not use (5 atoms): 8 s on 4 vCPUs (AMD EPYC).", "r²SCAN single point, 17 runs: from 5 s (5 atoms, 588 k-points, light settings) to 31 s (10 atoms, 726 k-points, spin-polarised) on 4 vCPUs (AMD EPYC), summing to 3.4 min.", "r²SCAN single point, 4 runs (spin-polarised): from 8 s (20 atoms, 192 k-points, light settings) to 17 s (10 atoms, 756 k-points) on 16 vCPUs (AMD EPYC), summing to 46 s.", "r²SCAN relaxation (5 atoms, 600 k-points, spin-polarised, 6 steps): 13 s on 4 vCPUs (AMD EPYC).", "r²SCAN relaxation, 3 runs (10 atoms, spin-polarised): from 19 s (726 k-points, 5 steps) to 29 s (756 k-points, 5 steps) on 16 vCPUs (AMD EPYC), summing to 69 s.", "r²SCAN single point, 3 runs (5 atoms, spin-polarised, light settings): from 12 s (500 k-points) to 18 s (512 k-points) on 4 vCPUs (AMD EPYC), summing to 43 s.", "r²SCAN single point with band energies (5 atoms, 1,452 k-points, bands at 307 k-points, spin-polarised): 10 s on 16 vCPUs (AMD EPYC).", "Together these used 51 vCPU-minutes."]}}